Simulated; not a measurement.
{"formula": "Mg2CdZnSe4", "space_group": "I-42m", "property": "large polarons", "method": {"name": "r²SCAN+rVV10, by Fröhlich's model and Feynman's solution of it, from the band masses, the Born charges and the vibrations at Γ, with the response to a field in r²SCAN", "program": "dft", "known_error": "In our tests on six simple semiconductors and halides, the electrons' coupling lay within 20% of the value that follows from measurements in five (listed by Devreese, arXiv:cond-mat/0004497) and was half of it in CuCl (whose measured phonon we took from memory), and holes, edges of d or f bands and compounds of Pb, Bi or Po weren't tested."}, "notes": ["Spin–orbit coupling is left out. Where an edge is made of the levels of Se, other than s levels, it can change that carrier's mass severalfold, and the other values change with the mass.", "Masses are in electron masses, at the polar phonons' energy from each band edge, and α is the Fröhlich coupling. The model leaves out short-range forces, which can trap a carrier whatever its α.", "The remaining notes are on the crystal's structure and ground state.", "The gap in r²SCAN+rVV10 is typically 20 to 30% too narrow, by our tests."], "values": {"electron_frohlich_coupling": 0.569, "electron_polaron_binding_meV": 19, "electron_polaron_mass_m_e": 0.19, "hole_frohlich_coupling": 1.38, "hole_polaron_binding_meV": 46, "hole_polaron_mass_m_e": 1.3, "mean_longitudinal_polar_phonon_meV": 33}, "structure": {"cell": {"a": 5.917, "c": 11.71}, "sites": [["Mg", "4d", 0, 0.5, 0.25], ["Cd", "2a", 0, 0, 0], ["Zn", "2b", 0, 0, 0.5], ["Se", "8i", 0.2359, 0.2359, 0.3755]], "relaxed_in": "r²SCAN+rVV10", "starting_structure": "a calculated one from the Alexandria database"}, "ground_state": {"method": "r²SCAN+rVV10", "program": "dft", "energy_above_hull_meV_per_atom": 20, "magnetic_order": "none"}, "notes_on_the_results": {"notes": ["ε∞ is 5.22 and ε₀ is 8.01, and 1/ε∞ − 1/ε₀, as a mean over directions, is 0.0668. The longitudinal polar modes that screen most lie between 23 and 41 meV.", "Electrons, at Γ: the conductivity mass is 0.17, and α uses ⟨√m⟩² = 0.17. Summed over the polar modes, α is 0.57, and with a mean phonon of 33 meV the length √(ħ/2mω) is 26.4 Å. The polaron is bound by 18.6 meV, and its mass is 0.19.", "Holes, at Γ: the conductivity mass is 1.0, and α uses ⟨√m⟩² = 0.99, over 3 bands. Summed over the polar modes, α is 1.38, and with a mean phonon of 33 meV the length √(ħ/2mω) is 10.9 Å. The polaron is bound by 45.7 meV, and its mass is 1.3. By direction and band, the masses run from about 0.20 to 4.7 or more, so one mass stands for them only roughly. The band is no ellipsoid, and by a rough estimate its warping could change the polaron's mass by a tenth to a fifth.", "Each band within 0.12 eV of an edge is calculated out to 0.4 Å⁻¹ from it, and interpolated smoothly between the calculated directions. The conductivity mass is from the carriers' mean squared speed in those bands, by Boltzmann's weights. Their kT is set to two fifths of the phonons' energy, so that a parabolic band's current would be carried at that energy.", "For the coupling and the range of masses, a band is taken as a parabola in each direction, which understates α and the polaron's mass where it flattens further out. Where it doesn't reach the phonons' energy, the parabola is fitted where it comes nearest to that, and is rough. In the coupling, a split-off band counts by its Boltzmann factor at 300 K, or is left out if it's over 0.04 eV away and flat in some direction. A polaron's mass is the conductivity mass times the factor that Feynman's whole solution gives for the ellipsoid that best fits its band."]}, "run_times": {"this_property": ["r²SCAN+rVV10 finite-difference Γ-point phonons with their ground state (8 atoms, 75 k-points): 2.7 min on 16 vCPUs (Intel Xeon).", "r²SCAN DFPT permittivity and Born charges with their ground state (8 atoms, 75 k-points, 144-point k-mesh for the field's response in a reduced basis): 6.7 min on 4 vCPUs (Intel Xeon).", "r²SCAN+rVV10 single point with band energies (8 atoms, 75 k-points, bands at 49 k-points): 35 s on 4 vCPUs (Intel Xeon).", "Together these used 72 vCPU-minutes."]}}